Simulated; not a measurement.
{"formula": "MnB", "space_group": "Cmcm", "property": "phonon spectrum", "method": {"name": "harmonic phonons by finite displacements in r²SCAN", "program": "The DFT code for the forces and phonopy 4.13 for the interpolation, with our own scripts for the force constants and sums", "known_error": "In our tests on crystals that r²SCAN makes magnetic metals, the highest optical frequency at Γ, without any longitudinal shift, was typically 4% from the measured one and at worst 19% (12 crystals), but it gave a stable ferromagnet (hcp Co) a large imaginary mode in two programs."}, "notes": ["The force constants are from frozen waves at 21 distinct wavevectors, on a superlattice that is at least 11 Å across.", "The electrons are smeared by 0.15 eV, which weakens any anomaly that comes from the Fermi surface.", "The sums over the modes are given whether or not the crystal survives to each temperature, and leave out anharmonicity, thermal expansion, the electrons' part and the spins' part.", "The k-points can move a metal's low modes far: in our tests a denser mesh raised one by half in one metal, and made a large imaginary one real in another.", "An instability that the Fermi surface causes between the calculated wavevectors could be missed, as could a weak one to a uniform strain.", "The Debye temperature is that of a Debye spectrum with the same mean frequency, and can lie far from the usual one, which rests on the sound waves.", "The dispersion's lines are in the reciprocal axes of the conventional cell, and run from Γ up to the wave that doubles the primitive cell. A point with * is interpolated, which is least sure for the lowest branches, and can make a real mode imaginary.", "Wavevectors q are in the reciprocal axes of the conventional cell. After ≡ comes the shortest equivalent one.", "The remaining notes are on the crystal's structure and ground state.", "r²SCAN can give a metal moments that are too large, or that the real one lacks, and can choose the wrong order."], "structure": {"cell": {"a": 2.972, "b": 7.625, "c": 2.945}, "sites": [["Mn", "4c", 0, 0.1441, 0.25], ["B", "4c", 0, 0.4316, 0.25]], "relaxed_in": "r²SCAN", "starting_structure": "a calculated one from the Materials Cloud three-dimensional crystals database, as copied in the data set Massive Atomic Diversity"}, "values": {"has_imaginary_modes": false, "highest_frequency_cm-1": 773, "optical_frequencies_at_gamma_cm-1": [237, 278, 330, 487, 509, 553, 565, 648, 746], "frequencies_at_zone_boundary_cm-1": {"q = (1, 0, 0) ≡ (0, 1, 0)": [177, 204, 214, 231, 294, 311, 485, 498, 539, 545, 655, 741], "q = (0, 0, 1/2)": [234, 234, 273, 273, 313, 313, 530, 530, 559, 559, 743, 743], "q = (1/2, 1/2, 0)": [241, 242, 250, 278, 289, 317, 479, 497, 573, 612, 626, 760], "q = (1/2, 1/2, 1/2)": [251, 251, 279, 279, 294, 294, 514, 514, 596, 596, 734, 734], "q = (1, 0, 1/2) ≡ (0, 1, 1/2)": [252, 252, 252, 252, 326, 326, 522, 522, 551, 551, 726, 726]}, "dispersion_cm-1": {"(ζ, 0, 0)": {"ζ = 0": [0, 0, 0, 237, 278, 330, 487, 509, 553, 565, 648, 746], "ζ = 1/4*": [143, 152, 202, 241, 281, 316, 481, 510, 578, 585, 643, 758], "ζ = 1/2": [241, 252, 259, 270, 280, 316, 478, 500, 572, 612, 627, 760], "ζ = 3/4*": [216, 222, 238, 250, 309, 317, 485, 490, 542, 576, 641, 754], "ζ = 1": [177, 204, 214, 231, 294, 311, 485, 498, 539, 545, 655, 741]}, "(0, ζ, 0)": {"ζ = 0": [0, 0, 0, 237, 278, 330, 487, 509, 553, 565, 648, 746], "ζ = 1/4*": [60, 63, 95, 238, 276, 332, 487, 512, 553, 562, 649, 747], "ζ = 1/2": [113, 121, 182, 238, 268, 334, 487, 513, 549, 555, 652, 746], "ζ = 3/4*": [155, 172, 227, 251, 253, 327, 486, 505, 543, 548, 654, 743], "ζ = 1": [177, 204, 214, 231, 294, 311, 485, 498, 539, 545, 655, 741]}, "(0, 0, ζ)": {"ζ = 0": [0, 0, 0, 237, 278, 330, 487, 509, 553, 565, 648, 746], "ζ = 1/8*": [81, 85, 122, 246, 290, 331, 507, 511, 557, 565, 647, 756], "ζ = 1/4": [154, 156, 217, 260, 312, 328, 513, 544, 562, 563, 654, 771], "ζ = 3/8*": [200, 221, 256, 279, 311, 323, 518, 547, 560, 562, 695, 771], "ζ = 1/2": [234, 234, 273, 273, 313, 313, 530, 530, 559, 559, 743, 743]}}, "density_of_states": {"bin_width_cm-1": 40, "percent_of_modes": [0, 0, 1, 1, 3, 8, 18, 16, 2, 0, 0, 0, 12, 9, 11, 3, 4, 2, 5, 4]}, "mean_frequency_cm-1": 429, "mean_frequency_by_element_cm-1": {"Mn": 271, "B": 587}, "debye_temperature_of_the_mean_frequency_K": 823, "widest_gap_cm-1": 144, "branch_groups": [{"branches": 6, "range_cm-1": [0, 334], "kinetic_energy_percent": {"Mn": 96}}, {"branches": 4, "range_cm-1": [478, 613], "kinetic_energy_percent": {"B": 95}}, {"branches": 2, "range_cm-1": [626, 773], "kinetic_energy_percent": {"B": 99}}], "zero_point_energy_meV_per_atom": 79.8, "vibrational_free_energy_meV_per_atom": {"50 K": 80, "100 K": 79, "200 K": 74, "298 K": 63, "600 K": -4, "1000 K": -147}, "vibrational_entropy_J_per_K_mol_atoms": {"50 K": 0.2, "100 K": 1.8, "200 K": 7.7, "298 K": 13.8, "600 K": 28.1, "1000 K": 40.0}, "isochoric_heat_capacity_J_per_K_mol_atoms": {"50 K": 0.7, "100 K": 4.8, "200 K": 12.7, "298 K": 17.5, "600 K": 22.6, "1000 K": 24.0}, "isochoric_specific_heat_at_298_K_J_per_g_K": 0.531, "mean_on_site_force_constant_N_per_m": {"Mn": 256, "B": 228}, "rms_displacement_along_one_axis_at_298_K_Å": {"Mn": 0.05, "B": 0.061}, "rms_displacement_along_one_axis_at_0_K_Å": {"Mn": 0.035, "B": 0.053}, "rms_displacement_by_axis_at_298_K_Å": {"Mn": {"a": 0.053, "b": 0.048, "c": 0.05}, "B": {"a": 0.063, "b": 0.063, "c": 0.058}}}, "measured": ["Measured on MnB (Pnma): Debye temperature 356 K (calorimetric, low-temperature specific heat).", "Measured on MnB (orthorhombic, Pnma): heat capacity 35.8 J/(mol K) (298.15 K).", "Measured on MnB (Pnma): standard entropy 32.4 J/(mol K) (298 K).", "Measured on MnB (orthorhombic, Pnma): standard entropy 32.4 J/(mol K), or 16.2 J/(K·mol of atoms) (298.15 K)."], "ground_state": {"method": "r²SCAN", "program": "dft", "energy_above_hull_meV_per_atom": 11, "magnetic_order": "ferromagnetic"}, "notes_on_the_results": {"notes": ["The zone's boundary is listed only where a wave doubles the cell. The softest mode there has 89% of its kinetic energy on Mn and 11% on B, and moves the atoms mostly along a. Mn moves furthest.", "The forces are those of its calculated ferromagnetic order at 0 K.", "The remaining notes are on the crystal's structure and ground state.", "The crystal lies 11 meV per atom above another structure of this formula, a measured one (COD 4003013) in space group Pnma."]}, "run_times": {"this_property": ["r²SCAN single point (4 atoms, 4,096 k-points, spin-polarised): 21 s on 4 vCPUs (AMD EPYC).", "r²SCAN single point, 17 runs (spin-polarised): from 19 s (4 atoms, 4,096 k-points) to 1.7 min (16 atoms, 1,024 k-points) on 16 vCPUs (AMD EPYC), summing to 13 min.", "r²SCAN single point, 53 runs (spin-polarised): from 36 s (8 atoms, 2,048 k-points) to 2.6 min (16 atoms, 1,024 k-points) on 16 vCPUs, summing to 73 min.", "phonopy, phonon spectrum and thermal properties from given force constants (4 atoms): 2 s on 4 vCPUs (AMD EPYC).", "phonopy, phonon density of states from given force constants (4 atoms): 2 s on 4 vCPUs (AMD EPYC).", "phonopy, phonon dispersion from given force constants (4 atoms): 2 s on 4 vCPUs (AMD EPYC).", "Together these used 23 vCPU-hours."]}}